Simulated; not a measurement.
{"material": "Ag(111) on B-ended AlB₂(10−14) (aluminium diboride structure)", "family": "metal films on borides", "design": {"metal": "Ag(111)", "substrate": "AlB2(10-14):B"}, "interface": "Ag(111) on B-ended AlB₂(10−14) (aluminium diboride structure)", "metal_structure": "fcc", "model": "A clean film on a clean face, at 0 K. It is strained to a common cell with at least six of its atoms to a layer, and never to a smaller one or a multiple of that, even where the two lattices match, so it usually meets the face at many different sites. The work of adhesion is the work to part them, or twice the metal's surface energy if that is less. The contact angle follows from it by the Young–Dupré equation.", "method": "r²SCAN+rVV10 with PAW at 450 eV, in the DFT code. The learned potential PET-MAD searched for the face's reconstruction and the film's placing, and DFT relaxed the lowest that it found, with the ceramic's lower half held and the film's outer layers rigid. There is no dipole correction. Each material's crystal and surface energy, and an insulator's band edges, were calculated once beforehand, and aren't among this design's timed runs.", "check_against_measurements": {"summary": "The work of adhesion was compared with published wetting, mostly read at second hand (Samsonov 1973, Passerone 2006 and 2007, and others). Nearly all is of liquid drops, whose works were divided by 0.78, the median ratio of the liquids' measured tensions to the calculated surface energies. On 18 pairs, changes were 1.21 J/m² off, against 1.36 for predicting none. All 18 were calculated to wet fully, though 13 were measured at over 90°, perhaps on oxidised faces. Each value is then twice the metal's surface energy, whatever the substrate. With one disputed pair, Cu on TiB₂, the method is no better than predicting no change. The height is unchecked. Those pairs are all on TiB₂, ZrB₂ and HfB₂, so the other borides are unchecked, as are films of Sb, Bi and compounds.", "properties": {"work of adhesion": {"bar": "missed, with an error in a change of 1.21 J/m² where at most 0.45 was allowed, and 55% of signs right where 80% were needed", "least_change_taken_as_resolved": "1.3 J/m²"}}}, "warnings": ["This face's ending names its highest atoms, or an ionic crystal's highest cation, which needn't make up its whole outer plane."], "work_of_adhesion_J_per_m2": 1.97, "work_to_part_J_per_m2": 1.97, "work_to_part_before_sides_relax_J_per_m2": 2.18, "work_to_part_by_PET_MAD_J_per_m2": 1.6, "given_back_as_sides_relax_J_per_m2": {"film": 0.12, "ceramic": 0.08}, "contact_angle_degrees": 54, "metal_surface_energy_J_per_m2": 1.24, "ceramic_surface_energy_mean_of_both_faces_J_per_m2": 1.82, "first_layer_above_highest_ceramic_atom_angstrom": 1.78, "first_layer_to_nearest_ceramic_atom": {"Ag–B": {"least_angstrom": 2.24, "mean_angstrom": 2.8, "film_atoms": 19, "film_atoms_near_the_least": 12, "near_means_within_angstrom": 0.35}, "Ag–Al": {"least_angstrom": 2.47, "mean_angstrom": 3.19, "film_atoms": 19, "film_atoms_near_the_least": 7, "near_means_within_angstrom": 0.35}}, "in_the_top_angstrom_of_a_cell_of_the_bare_face": "4 B and 2 Al", "area_angstrom2": 130.2, "film_principal_strains": [-0.0008, -0.0467], "angle_as_laid_between_film_shortest_in_plane_bond_and_face_shortest_repeat_degrees": 24.4, "k_mesh": [3, 3, 1], "crystals": ["AlB₂ is indexed in P6/mmm, with a = 2.994 Å, c = 3.259 Å, as DFT relaxed it. It started from the Materials Project's entry mp-944, which PET-MAD relaxed first."], "structure_relaxed_by_PET_MAD": {"cell_angstrom": [[5.777, 10.488, 0.0], [-6.633, 10.488, 0.0], [0.0, 0.0, 28.159]], "elements": ["B", "B", "B", "B", "B", "B", "B", "B", "Al", "Al", "Al", "Al", "B", "B", "B", "B", "B", "B", "B", "B", "Al", "Al", "Al", "Al", "B", "B", "B", "B", "B", "B", "B", "B", "Al", "Al", "Al", "Al", "B", "B", "B", "B", "B", "B", "B", "B", "Al", "Al", "Al", "Al", "B", "B", "B", "B", "B", "B", "B", "B", "Al", "Al", "Al", "Al", "B", "B", "B", "B", "B", "B", "B", "B", "Al", "Al", "Al", "Al", "B", "B", "B", "B", "B", "B", "B", "B", "Al", "Al", "Al", "Al", "B", "B", "B", "B", "B", "B", "B", "B", "Al", "Al", "Al", "Al", "B", "B", "B", "B", "B", "B", "B", "B", "Al", "Al", "Al", "Al", "B", "B", "B", "B", "B", "B", "B", "B", "Al", "Al", "Al", "Al", "B", "B", "B", "B", "B", "B", "B", "B", "Al", "Al", "Al", "Al", "Ag", "Ag", "Ag", "Ag", "Ag", "Ag", "Ag", "Ag", "Ag", "Ag", "Ag", "Ag", "Ag", "Ag", "Ag", "Ag", "Ag", "Ag", "Ag", "Ag", "Ag", "Ag", "Ag", "Ag", "Ag", "Ag", "Ag", "Ag", "Ag", "Ag", "Ag", "Ag", "Ag", "Ag", "Ag", "Ag", "Ag", "Ag", "Ag", "Ag", "Ag", "Ag", "Ag", "Ag", "Ag", "Ag", "Ag", "Ag", "Ag", "Ag", "Ag", "Ag", "Ag", "Ag", "Ag", "Ag", "Ag", "Ag", "Ag", "Ag", "Ag", "Ag", "Ag", "Ag", "Ag", "Ag", "Ag", "Ag", "Ag", "Ag", "Ag", "Ag", "Ag", "Ag", "Ag", "Ag"], "positions_angstrom": [[2.463, 8.879, 13.512], [1.02, 6.278, 13.59], [-0.446, 3.641, 13.598], [3.861, 11.519, 13.522], [2.455, 7.187, 13.353], [0.999, 4.565, 13.428], [-0.457, 1.932, 13.421], [3.888, 9.806, 13.41], [-0.954, 10.798, 13.18], [-2.395, 8.11, 13.202], [1.868, 16.037, 13.214], [0.443, 13.45, 13.222], [-5.581, 11.601, 13.001], [-1.238, 19.469, 12.98], [-2.691, 16.847, 12.94], [-4.143, 14.237, 12.959], [-4.15, 12.527, 12.75], [-5.579, 9.898, 12.73], [-1.248, 17.765, 12.73], [-2.697, 15.144, 12.73], [0.632, 8.22, 12.527], [-0.879, 5.579, 12.618], [3.501, 13.445, 12.537], [2.018, 10.819, 12.59], [-2.709, 11.734, 12.209], [-4.138, 9.107, 12.197], [0.18, 16.985, 12.175], [-1.266, 14.361, 12.171], [-2.705, 10.022, 11.913], [-4.15, 7.408, 11.91], [0.173, 15.278, 11.882], [-1.266, 12.655, 11.903], [3.56, 8.291, 11.716], [2.092, 5.666, 11.734], [0.649, 3.052, 11.75], [4.998, 10.907, 11.738], [-1.242, 9.226, 11.457], [-2.69, 6.601, 11.45], [1.645, 14.469, 11.47], [0.2, 11.852, 11.45], [0.181, 10.153, 11.156], [-1.262, 7.527, 11.168], [-2.711, 4.908, 11.165], [1.618, 12.776, 11.156], [-4.544, 11.038, 10.994], [-0.205, 18.912, 10.984], [-1.657, 16.286, 10.966], [-3.108, 13.657, 10.989], [1.618, 9.365, 10.627], [0.174, 6.738, 10.65], [-1.272, 4.119, 10.643], [3.055, 11.984, 10.636], [1.611, 7.658, 10.395], [0.17, 5.032, 10.413], [-1.279, 2.411, 10.405], [3.057, 10.28, 10.391], [-1.707, 11.186, 10.115], [-3.15, 8.567, 10.118], [1.181, 16.435, 10.116], [-0.266, 13.809, 10.114], [3.062, 6.859, 9.905], [1.618, 4.233, 9.913], [0.175, 1.611, 9.918], [4.51, 9.481, 9.909], [-5.011, 13.013, 9.654], [-6.455, 10.393, 9.646], [-2.124, 18.26, 9.637], [-3.57, 15.636, 9.644], [-0.267, 8.691, 9.365], [-1.712, 6.069, 9.365], [2.621, 13.935, 9.365], [1.177, 11.313, 9.365], [-3.584, 12.227, 9.106], [-5.028, 9.605, 9.106], [-0.695, 17.471, 9.106], [-2.14, 14.849, 9.106], [-3.585, 10.518, 8.849], [0.747, 18.385, 8.849], [-0.697, 15.763, 8.849], [-2.141, 13.14, 8.849], [2.621, 8.81, 8.588], [1.177, 6.187, 8.588], [-0.267, 3.565, 8.588], [4.065, 11.432, 8.588], [-2.137, 9.72, 8.339], [-3.581, 7.098, 8.339], [0.752, 14.964, 8.339], [-0.692, 12.342, 8.339], [-0.718, 10.647, 8.02], [-2.162, 8.025, 8.02], [2.17, 15.891, 8.02], [0.726, 13.269, 8.02], [-5.487, 11.568, 7.814], [-1.155, 19.434, 7.814], [-2.599, 16.812, 7.814], [-4.043, 14.19, 7.814], [0.754, 9.838, 7.564], [-0.69, 7.216, 7.564], [-2.135, 4.594, 7.564], [2.198, 12.46, 7.564], [0.753, 8.129, 7.35], [-0.691, 5.507, 7.35], [3.641, 13.374, 7.35], [2.197, 10.752, 7.35], [-2.499, 11.634, 6.724], [-3.943, 9.012, 6.724], [0.389, 16.878, 6.724], [-1.055, 14.256, 6.724], [2.198, 7.335, 6.796], [0.753, 4.712, 6.796], [-0.691, 2.09, 6.796], [3.642, 9.957, 6.796], [3.625, 8.257, 6.53], [2.181, 5.635, 6.53], [0.737, 3.013, 6.53], [5.069, 10.879, 6.53], [-1.086, 9.143, 6.093], [-2.53, 6.521, 6.093], [1.802, 14.387, 6.093], [0.358, 11.765, 6.093], [-4.395, 12.676, 6.08], [-5.839, 10.054, 6.08], [-1.507, 17.92, 6.08], [-2.951, 15.298, 6.08], [-4.451, 10.998, 5.984], [-0.119, 18.865, 5.984], [-1.563, 16.242, 5.984], [-3.007, 13.62, 5.984], [1.806, 9.257, 5.5], [0.362, 6.635, 5.5], [-1.082, 4.013, 5.5], [3.251, 11.879, 5.5], [-0.612, 25.894, 15.62], [-4.693, 19.82, 15.656], [-1.159, 28.69, 15.084], [-2.834, 24.26, 15.473], [-5.029, 22.551, 15.126], [-1.514, 31.425, 15.618], [-3.316, 27.02, 15.325], [-5.506, 25.307, 15.437], [-7.711, 23.674, 15.491], [-4.11, 32.526, 14.88], [-3.741, 29.79, 15.597], [-5.948, 28.064, 15.411], [-8.156, 26.418, 14.891], [-4.559, 35.259, 15.33], [-6.314, 30.831, 15.16], [-1.916, 18.695, 15.297], [1.592, 27.562, 15.581], [-0.142, 23.078, 15.491], [-2.397, 21.431, 15.658], [1.029, 26.016, 17.918], [-2.988, 19.923, 17.943], [0.53, 28.764, 17.931], [-1.215, 24.362, 17.92], [-3.462, 22.728, 17.884], [-5.659, 21.078, 17.932], [-1.692, 27.145, 17.846], [-3.888, 25.484, 17.867], [-6.091, 23.811, 17.868], [-2.574, 32.666, 17.903], [-2.093, 29.881, 17.918], [-4.337, 28.233, 17.909], [-6.555, 26.574, 17.819], [-8.756, 24.947, 17.796], [-4.784, 31.029, 17.824], [-6.971, 29.36, 17.76], [-2.518, 17.194, 17.795], [-5.17, 33.762, 17.776], [-0.759, 21.608, 17.905], [-3.164, 15.654, 20.306], [-1.385, 20.07, 20.306], [-3.603, 18.414, 20.306], [0.394, 24.486, 20.306], [-1.824, 22.83, 20.306], [-4.042, 21.174, 20.306], [-0.045, 27.246, 20.306], [-2.263, 25.59, 20.306], [-4.482, 23.934, 20.306], [-6.7, 22.278, 20.306], [-0.484, 30.006, 20.306], [-2.702, 28.35, 20.306], [-4.921, 26.694, 20.306], [-7.139, 25.038, 20.306], [-3.142, 31.11, 20.306], [-5.36, 29.454, 20.306], [-7.578, 27.798, 20.306], [-3.581, 33.871, 20.306], [-5.799, 32.214, 20.306], [-0.638, 25.774, 22.659], [-4.636, 19.702, 22.659], [-1.077, 28.534, 22.659], [-2.856, 24.118, 22.659], [-5.075, 22.462, 22.659], [-1.516, 31.294, 22.659], [-3.295, 26.878, 22.659], [-5.514, 25.222, 22.659], [-7.732, 23.566, 22.659], [-4.174, 32.398, 22.659], [-3.735, 29.638, 22.659], [-5.953, 27.982, 22.659], [-8.172, 26.326, 22.659], [-4.613, 35.159, 22.659], [-6.392, 30.742, 22.659], [-1.978, 18.598, 22.659], [1.581, 27.43, 22.659], [-0.199, 23.014, 22.659], [-2.417, 21.358, 22.659]]}, "structure_relaxed_by_DFT": {"cell_angstrom": [[5.777, 10.488, 0.0], [-6.633, 10.488, 0.0], [0.0, 0.0, 28.159]], "elements": ["B", "B", "B", "B", "B", "B", "B", "B", "Al", "Al", "Al", "Al", "B", "B", "B", "B", "B", "B", "B", "B", "Al", "Al", "Al", "Al", "B", "B", "B", "B", "B", "B", "B", "B", "Al", "Al", "Al", "Al", "B", "B", "B", "B", "B", "B", "B", "B", "Al", "Al", "Al", "Al", "B", "B", "B", "B", "B", "B", "B", "B", "Al", "Al", "Al", "Al", "B", "B", "B", "B", "B", "B", "B", "B", "Al", "Al", "Al", "Al", "B", "B", "B", "B", "B", "B", "B", "B", "Al", "Al", "Al", "Al", "B", "B", "B", "B", "B", "B", "B", "B", "Al", "Al", "Al", "Al", "B", "B", "B", "B", "B", "B", "B", "B", "Al", "Al", "Al", "Al", "B", "B", "B", "B", "B", "B", "B", "B", "Al", "Al", "Al", "Al", "B", "B", "B", "B", "B", "B", "B", "B", "Al", "Al", "Al", "Al", "Ag", "Ag", "Ag", "Ag", "Ag", "Ag", "Ag", "Ag", "Ag", "Ag", "Ag", "Ag", "Ag", "Ag", "Ag", "Ag", "Ag", "Ag", "Ag", "Ag", "Ag", "Ag", "Ag", "Ag", "Ag", "Ag", "Ag", "Ag", "Ag", "Ag", "Ag", "Ag", "Ag", "Ag", "Ag", "Ag", "Ag", "Ag", "Ag", "Ag", "Ag", "Ag", "Ag", "Ag", "Ag", "Ag", "Ag", "Ag", "Ag", "Ag", "Ag", "Ag", "Ag", "Ag", "Ag", "Ag", "Ag", "Ag", "Ag", "Ag", "Ag", "Ag", "Ag", "Ag", "Ag", "Ag", "Ag", "Ag", "Ag", "Ag", "Ag", "Ag", "Ag", "Ag", "Ag", "Ag"], "positions_angstrom": [[2.424, 8.929, 13.447], [0.984, 6.327, 13.566], [-0.5, 3.699, 13.552], [3.798, 11.576, 13.49], [2.423, 7.231, 13.328], [0.954, 4.612, 13.394], [-0.514, 1.981, 13.391], [3.85, 9.852, 13.376], [-1.032, 10.864, 13.172], [-2.437, 8.133, 13.191], [1.813, 16.064, 13.209], [0.403, 13.482, 13.2], [-5.627, 11.637, 12.989], [-1.275, 19.515, 12.946], [-2.722, 16.884, 12.925], [-4.186, 14.277, 12.924], [-4.189, 12.563, 12.739], [-5.616, 9.934, 12.702], [-1.286, 17.801, 12.704], [-2.735, 15.179, 12.71], [0.581, 8.263, 12.535], [-0.925, 5.631, 12.627], [3.451, 13.504, 12.53], [1.976, 10.86, 12.554], [-2.752, 11.766, 12.203], [-4.168, 9.135, 12.202], [0.149, 17.013, 12.176], [-1.299, 14.39, 12.17], [-2.744, 10.052, 11.902], [-4.187, 7.434, 11.897], [0.136, 15.306, 11.874], [-1.307, 12.69, 11.886], [3.563, 8.304, 11.699], [2.077, 5.687, 11.728], [0.632, 3.072, 11.744], [4.991, 10.928, 11.73], [-1.272, 9.248, 11.45], [-2.718, 6.618, 11.438], [1.613, 14.489, 11.441], [0.164, 11.875, 11.426], [0.152, 10.17, 11.146], [-1.286, 7.542, 11.159], [-2.732, 4.92, 11.155], [1.592, 12.791, 11.133], [-4.564, 11.054, 11.0], [-0.219, 18.932, 10.992], [-1.674, 16.302, 10.968], [-3.127, 13.678, 10.991], [1.606, 9.371, 10.635], [0.161, 6.747, 10.651], [-1.285, 4.124, 10.642], [3.046, 11.989, 10.644], [1.595, 7.664, 10.384], [0.155, 5.04, 10.4], [-1.292, 2.419, 10.391], [3.042, 10.287, 10.381], [-1.743, 11.21, 10.102], [-3.182, 8.59, 10.108], [1.149, 16.457, 10.105], [-0.298, 13.83, 10.099], [3.049, 6.864, 9.898], [1.608, 4.241, 9.906], [0.165, 1.618, 9.913], [4.498, 9.488, 9.897], [-5.017, 13.016, 9.651], [-6.462, 10.396, 9.641], [-2.13, 18.262, 9.634], [-3.578, 15.64, 9.636], [-0.267, 8.691, 9.365], [-1.712, 6.069, 9.365], [2.621, 13.935, 9.365], [1.177, 11.313, 9.365], [-3.584, 12.227, 9.106], [-5.028, 9.605, 9.106], [-0.695, 17.471, 9.106], [-2.14, 14.849, 9.106], [-3.585, 10.518, 8.849], [0.747, 18.385, 8.849], [-0.697, 15.763, 8.849], [-2.141, 13.14, 8.849], [2.621, 8.81, 8.588], [1.177, 6.187, 8.588], [-0.267, 3.565, 8.588], [4.065, 11.432, 8.588], [-2.137, 9.72, 8.339], [-3.581, 7.098, 8.339], [0.752, 14.964, 8.339], [-0.692, 12.342, 8.339], [-0.718, 10.647, 8.02], [-2.162, 8.025, 8.02], [2.17, 15.891, 8.02], [0.726, 13.269, 8.02], [-5.487, 11.568, 7.814], [-1.155, 19.434, 7.814], [-2.599, 16.812, 7.814], [-4.043, 14.19, 7.814], [0.754, 9.838, 7.564], [-0.69, 7.216, 7.564], [-2.135, 4.594, 7.564], [2.198, 12.46, 7.564], [0.753, 8.129, 7.35], [-0.691, 5.507, 7.35], [3.641, 13.374, 7.35], [2.197, 10.752, 7.35], [-2.499, 11.634, 6.724], [-3.943, 9.012, 6.724], [0.389, 16.878, 6.724], [-1.055, 14.256, 6.724], [2.198, 7.335, 6.796], [0.753, 4.712, 6.796], [-0.691, 2.09, 6.796], [3.642, 9.957, 6.796], [3.625, 8.257, 6.53], [2.181, 5.635, 6.53], [0.737, 3.013, 6.53], [5.069, 10.879, 6.53], [-1.086, 9.143, 6.093], [-2.53, 6.521, 6.093], [1.802, 14.387, 6.093], [0.358, 11.765, 6.093], [-4.395, 12.676, 6.08], [-5.839, 10.054, 6.08], [-1.507, 17.92, 6.08], [-2.951, 15.298, 6.08], [-4.451, 10.998, 5.984], [-0.119, 18.865, 5.984], [-1.563, 16.242, 5.984], [-3.007, 13.62, 5.984], [1.806, 9.257, 5.5], [0.362, 6.635, 5.5], [-1.082, 4.013, 5.5], [3.251, 11.879, 5.5], [-0.613, 25.882, 15.595], [-4.709, 19.81, 15.599], [-1.21, 28.637, 15.065], [-2.832, 24.257, 15.484], [-5.029, 22.571, 15.09], [-1.507, 31.391, 15.568], [-3.36, 27.009, 15.311], [-5.528, 25.301, 15.425], [-7.7, 23.641, 15.453], [-4.139, 32.537, 14.933], [-3.753, 29.794, 15.577], [-5.971, 28.051, 15.388], [-8.196, 26.41, 14.918], [-4.577, 35.256, 15.283], [-6.33, 30.822, 15.128], [-1.942, 18.687, 15.222], [1.568, 27.567, 15.534], [-0.175, 23.074, 15.411], [-2.416, 21.41, 15.599], [1.024, 26.012, 17.852], [-2.996, 19.912, 17.862], [0.515, 28.76, 17.855], [-1.22, 24.35, 17.864], [-3.482, 22.715, 17.806], [-5.672, 21.072, 17.855], [-1.711, 27.143, 17.772], [-3.898, 25.477, 17.808], [-6.107, 23.803, 17.816], [-2.592, 32.654, 17.827], [-2.101, 29.872, 17.856], [-4.357, 28.23, 17.847], [-6.57, 26.568, 17.772], [-8.766, 24.938, 17.707], [-4.804, 31.028, 17.764], [-6.985, 29.357, 17.68], [-2.528, 17.188, 17.722], [-5.184, 33.759, 17.692], [-0.772, 21.603, 17.817], [-3.167, 15.667, 20.201], [-1.387, 20.083, 20.201], [-3.606, 18.427, 20.201], [0.392, 24.499, 20.201], [-1.826, 22.843, 20.201], [-4.045, 21.187, 20.201], [-0.047, 27.259, 20.201], [-2.266, 25.603, 20.201], [-4.484, 23.947, 20.201], [-6.702, 22.291, 20.201], [-0.486, 30.019, 20.201], [-2.705, 28.363, 20.201], [-4.923, 26.707, 20.201], [-7.142, 25.051, 20.201], [-3.144, 31.123, 20.201], [-5.362, 29.467, 20.201], [-7.581, 27.811, 20.201], [-3.583, 33.884, 20.201], [-5.802, 32.227, 20.201], [-0.64, 25.787, 22.554], [-4.638, 19.715, 22.554], [-1.08, 28.547, 22.554], [-2.859, 24.131, 22.554], [-5.077, 22.475, 22.554], [-1.519, 31.307, 22.554], [-3.298, 26.891, 22.554], [-5.516, 25.235, 22.554], [-7.735, 23.579, 22.554], [-4.176, 32.411, 22.554], [-3.737, 29.651, 22.554], [-5.956, 27.995, 22.554], [-8.174, 26.339, 22.554], [-4.616, 35.172, 22.554], [-6.395, 30.755, 22.554], [-1.98, 18.611, 22.554], [1.578, 27.443, 22.554], [-0.201, 23.027, 22.554], [-2.42, 21.371, 22.554]]}, "run_times": ["search of a film's placings with PET-MAD (208 atoms): 131 s on 16 vCPUs (AMD EPYC).", "r²SCAN+rVV10 relaxation of a slab, 5 runs (76 to 208 atoms): 84 to 1,227 s each on 16 vCPUs (AMD EPYC)."]}